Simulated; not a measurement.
{"formula": "BaLaCuTe3", "space_group": "Pnma", "property": "spin–orbit splittings at the band edges", "method": {"name": "r²SCAN with spin–orbit coupling", "program": "dft", "known_error": "In our tests on 11 semiconductors with no atom heavier than tellurium, r²SCAN's split-off energies were typically 5% under the measured ones (in Carrier and Wei, arXiv:cond-mat/0403409), while its gaps are usually too narrow, and its spin splittings have had only one test against measurement (Sakano et al., arXiv:1205.3005)."}, "notes": ["The bands, and so the gap, were made self-consistent with spin–orbit coupling, with no atom moved.", "The crystal has an inversion, which with time reversal keeps every level twofold, so no band's spins are split.", "The remaining notes are on the crystal's structure and ground state.", "r²SCAN+rVV10 puts Cu's and Ag's filled d levels too high, so such a compound's gap is typically 0.6 to 1.1 eV too narrow, and can close.", "With spin–orbit coupling a gap in r²SCAN+rVV10 is usually too narrow, so it needn't be nearer the real one than the gap without."], "caution": "Some of these results are doubtful; see the notes after them.", "values": {"r²SCAN_gap_without_the_coupling_eV": 1.03, "r²SCAN_gap_with_the_coupling_eV": 0.85, "valence_top_at": "Γ", "conduction_bottom_at": "Γ", "valence_spin_splitting_meV": 0, "valence_spin_splitting_coefficient_α_eV_Å": 0, "conduction_spin_splitting_meV": 0, "conduction_spin_splitting_coefficient_α_eV_Å": 0}, "structure": {"cell": {"a": 11.927, "b": 4.52, "c": 14.762}, "sites": [["Ba", "4c", 0.2247, 0.25, 0.0031], ["La", "4c", 0.4854, 0.25, 0.7601], ["Cu", "4c", 0.2602, 0.25, 0.2835], ["Te", "4c", 0.0912, 0.25, 0.3987], ["Te", "4c", 0.2402, 0.25, 0.6806], ["Te", "4c", 0.4447, 0.25, 0.3844]], "relaxed_in": "r²SCAN+rVV10", "starting_structure": "a measured one from the Crystallography Open Database"}, "ground_state": {"method": "r²SCAN+rVV10", "program": "dft", "energy_above_hull_meV_per_atom": 0, "magnetic_order": "none"}, "notes_on_the_results": {"notes": ["Without the coupling, the valence edge at Γ has three levels within 68 meV. With it, the second pair of levels there lies 49 meV lower than the first, and the third 317 meV lower. The closest fit to one threefold level has a split-off energy of 288 meV. That doesn't count as a value, since without the coupling another level lies only 216 meV beyond them, and may be among those pairs.", "Without the coupling, the conduction edge isn't a threefold level that lies clear of the other bands, so it gets no split-off energy.", "The remaining notes are on the crystal's structure and ground state.", "The ground state's band edges weren't searched for again with spin–orbit coupling, so its gap with that may be too wide."]}, "run_times": {"this_property": ["r²SCAN single point (24 atoms, 12 k-points): 32 s on 4 vCPUs (AMD EPYC).", "r²SCAN single point (24 atoms, 60 k-points): 19 s on 16 vCPUs (AMD EPYC).", "r²SCAN single point with band energies (24 atoms, 12 k-points, bands at 36 k-points): 35 s on 16 vCPUs (AMD EPYC).", "r²SCAN single point with band energies (24 atoms, 12 k-points, bands at 4 k-points): 35 s on 4 vCPUs (AMD EPYC).", "r²SCAN+SOC single point with band energies (24 atoms, 12 k-points, with a search for the band edges over many further k-points): 64 s on 16 vCPUs (AMD EPYC).", "Together these used 36 vCPU-minutes."]}}